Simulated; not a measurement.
{"formula": "RbLi6NbO6", "space_group": "R-3m", "property": "band gap", "method": {"name": "HSE06, without phonons or spin–orbit coupling, but for the values that name the coupling", "program": "dft"}, "notes": ["Coordinates of k are in the reciprocal axes of the conventional cell."], "structure": {"cell": {"a": 8.239, "c": 7.247}, "sites": [["Rb", "3a", 0, 0, 0], ["Li", "18g", 0.3428, 0, 0.5], ["Nb", "3b", 0, 0, 0.5], ["O", "18h", 0.1186, 0.8814, 0.652]], "relaxed_in": "r²SCAN", "starting_structure": "a calculated one, made by putting other elements into a structure from the Materials Project or the Crystallography Open Database and relaxing it with the learned potential PET-OMat"}, "values": {"band_gap_eV": 5.33, "gap_type": "indirect", "valence_top_at": "Γ", "conduction_bottom_at": "zone-boundary point k = (0.5, 0.5, 0)", "least_direct_gap_eV": 5.54, "least_direct_gap_at": "Γ", "band_gap_with_spin_orbit_eV": 5.32}, "ground_state": {"method": "r²SCAN", "program": "dft", "energy_above_hull_meV_per_atom": 0, "band_gap_eV": 4.22, "magnetic_order": "none"}, "notes_on_the_results": {"notes": ["The gap with spin–orbit coupling is HSE06's, less the 0.01 eV that the coupling takes from the gap in r²SCAN on this structure."], "on_the_method": {"known_error": "In our tests on 35 oxides of early transition metals to which it gave over 4 eV, HSE06's gap was always wider than the measured one, mostly an edge of absorption, by 1.0 eV on average."}}, "run_times": {"this_property": ["HSE06 single point with band energies (14 atoms, 54 k-points, bands at 4 k-points): 13 s on 16 vCPUs (Intel Xeon).", "r²SCAN+SOC single point with band energies (14 atoms, 80 k-points, with a search for the band edges over many further k-points): 23 s on 16 vCPUs (Intel Xeon).", "Together these used 9.6 vCPU-minutes.", "Of these, the runs added for a study of the band edges with spin–orbit coupling (methods run: r²SCAN+SOC) used 6.1 vCPU-minutes.", "A calculation may also rest on runs that weren't added for it."]}}